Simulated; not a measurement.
{"material": "amorphous Si₀.₇Ti₀.₃O₂ on GaN", "family": "amorphous insulators on GaN and silicon carbide", "design": {"channel": "GaN", "host": "Si", "guest": "Ti", "share": 0.3, "nitrogen": 0}, "what": "one periodic stack of amorphous Si₀.₇Ti₀.₃O₂ and GaN(0001), with two interfaces", "formula": "Ga120Ti12H18N120O89Si28", "method": "Quenched from the melt with the learned potential PET-MAD, and partly relaxed in r²SCAN with the channel's inner planes held. The barriers use this stack's line-up, HSE06 edges for the channel, and dielectric-dependent PBE0 edges for the vibrating glass. The channel is two mirrored halves, whose backs are capped with hydrogen and face each other across a gap.", "check_against_measurements": {"summary": "Barriers for holes were compared with 18 photoemission values from three groups, mostly of simple oxides on GaN. A change of insulator within one group's values was 0.63 eV off, against 1.03 eV for predicting no change, but among the metal oxides alone it was hardly better than predicting no change. Barriers for electrons failed the same check (1.6 eV off, no better than no change), and oxynitrides, the interface's own dipole and the other properties are unchecked.", "properties": {"barrier for holes": {"bar": "missed, with an error in a change of 0.63 eV, where 0.5 was allowed and predicting no change gives 1.03", "least_change_taken_as_resolved": "0.65 eV"}}, "failed": {"barrier for electrons": "an error in a change of 1.63 eV, against a bar of 0.50 and 1.60 for predicting no change"}}, "known_limit": "Against 12 measured cases on GaN and SiC, ten of this method's conduction edges were within about 0.8 eV, as often high as low. MgO's was about 3 eV too low, and that of an oxide of Al and Ti 1.5 eV too high. So a change in the barrier for electrons between insulators was no better than predicting none.", "caveats": ["By our own rule, a cell is partly crystallised if its cations' strongest Bragg peak is over half a perfect crystal's. Glassy ones have 0.15 to 0.4 of it, and some lie between.", "The hybrid's gaps of these glasses can miss those of real films by about 2 eV either way. Silica's is 9.9 eV against a measured 8.9 (Afanas'ev and Stesmans, 2000), and MgO's barriers on GaN are 2.3 eV for holes and 0.1 for electrons, against a measured 1.2 and 2.8 (Supardan and colleagues, 2019)."], "against_photoemission": "This very pair wasn't compared. In the check's SiO₂ on GaN, the barrier for holes is within 0.1 eV of the median of 2 series of measurements (whose values span 1.2 eV). This design may miss by another amount.", "quench_ps": 13.8, "partly_crystallised": false, "strongest_bragg_peak_of_the_cations": 0.185, "barriers_ev": {"electrons": 1.855, "holes": 2.203}, "r2scan_gap_at_one_k_point_ev": 2.338, "largest_force_left_ev_angstrom": 0.113, "structure_from_learned_potential": {"lattice_angstrom": [[9.567, 5.524, 0.0], [-9.567, 5.524, 0.0], [0.0, 0.0, 47.675]], "sites_fractional": [["Ga", 0.0086, 0.5057, 0.5885], ["Ga", 0.1707, 0.8345, 0.5886], ["Ga", 0.999, 0.9945, 0.5909], ["Ga", 0.1704, 0.3367, 0.5894], ["Ga", 0.3193, 0.6622, 0.5855], ["Ga", 0.3243, 0.1614, 0.5882], ["Ga", 0.4854, 0.49, 0.5892], ["Ga", 0.6687, 0.8321, 0.5897], ["Ga", 0.4973, 0.002, 0.5893], ["Ga", 0.6652, 0.3291, 0.5882], ["Ga", 0.8447, 0.6604, 0.5897], ["Ga", 0.8335, 0.1637, 0.5874], ["N", 0.1614, 0.6729, 0.5712], ["N", 0.3347, 0.0015, 0.5739], ["N", 0.1588, 0.166, 0.5756], ["N", 0.3309, 0.5026, 0.5729], ["N", 0.499, 0.8313, 0.5778], ["N", 0.4952, 0.3291, 0.5759], ["N", 0.6664, 0.66, 0.5802], ["N", 0.8314, 0.9938, 0.5756], ["N", 0.6664, 0.1625, 0.5749], ["N", 0.832, 0.4913, 0.5743], ["N", 0.0022, 0.8327, 0.5754], ["N", 0.0018, 0.3339, 0.5757], ["Ga", 0.1652, 0.6675, 0.5322], ["Ga", 0.3332, 0.9997, 0.5338], ["Ga", 0.165, 0.1665, 0.5345], ["Ga", 0.3324, 0.4996, 0.5331], ["Ga", 0.5001, 0.8338, 0.5347], ["Ga", 0.4992, 0.3321, 0.5345], ["Ga", 0.667, 0.6654, 0.5352], ["Ga", 0.8339, 0.9992, 0.5344], ["Ga", 0.6666, 0.1663, 0.5341], ["Ga", 0.8336, 0.4986, 0.534], ["Ga", 0.0013, 0.8336, 0.5347], ["Ga", 0.001, 0.3343, 0.5345], ["N", 0.0, 0.5, 0.5206], ["N", 0.1667, 0.8333, 0.5206], ["N", 0.0, 0.0, 0.5206], ["N", 0.1667, 0.3333, 0.5206], ["N", 0.3333, 0.6667, 0.5206], ["N", 0.3333, 0.1667, 0.5206], ["N", 0.5, 0.5, 0.5206], ["N", 0.6667, 0.8333, 0.5206], ["N", 0.5, 0.0, 0.5206], ["N", 0.6667, 0.3333, 0.5206], ["N", 0.8333, 0.6667, 0.5206], ["N", 0.8333, 0.1667, 0.5206], ["Ga", 0.0, 0.5, 0.4796], ["Ga", 0.1667, 0.8333, 0.4796], ["Ga", 0.0, 0.0, 0.4796], ["Ga", 0.1667, 0.3333, 0.4796], ["Ga", 0.3333, 0.6667, 0.4796], ["Ga", 0.3333, 0.1667, 0.4796], ["Ga", 0.5, 0.5, 0.4796], ["Ga", 0.6667, 0.8333, 0.4796], ["Ga", 0.5, 0.0, 0.4796], ["Ga", 0.6667, 0.3333, 0.4796], ["Ga", 0.8333, 0.6667, 0.4796], ["Ga", 0.8333, 0.1667, 0.4796], ["N", 0.1667, 0.6667, 0.4661], ["N", 0.3333, 1.0, 0.4661], ["N", 0.1667, 0.1667, 0.4661], ["N", 0.3333, 0.5, 0.4661], ["N", 0.5, 0.8333, 0.4661], ["N", 0.5, 0.3333, 0.4661], ["N", 0.6667, 0.6667, 0.4661], ["N", 0.8333, 1.0, 0.4661], ["N", 0.6667, 0.1667, 0.4661], ["N", 0.8333, 0.5, 0.4661], ["N", 0.0, 0.8333, 0.4661], ["N", 1.0, 0.3333, 0.4661], ["Ga", 0.1667, 0.6667, 0.4251], ["Ga", 0.3333, 1.0, 0.4251], ["Ga", 0.1667, 0.1667, 0.4251], ["Ga", 0.3333, 0.5, 0.4251], ["Ga", 0.5, 0.8333, 0.4251], ["Ga", 0.5, 0.3333, 0.4251], ["Ga", 0.6667, 0.6667, 0.4251], ["Ga", 0.8333, 1.0, 0.4251], ["Ga", 0.6667, 0.1667, 0.4251], ["Ga", 0.8333, 0.5, 0.4251], ["Ga", 0.0, 0.8333, 0.4251], ["Ga", 1.0, 0.3333, 0.4251], ["N", 0.0, 0.5, 0.4117], ["N", 0.1667, 0.8333, 0.4117], ["N", 0.0, 0.0, 0.4117], ["N", 0.1667, 0.3333, 0.4117], ["N", 0.3333, 0.6667, 0.4117], ["N", 0.3333, 0.1667, 0.4117], ["N", 0.5, 0.5, 0.4117], ["N", 0.6667, 0.8333, 0.4117], ["N", 0.5, 0.0, 0.4117], ["N", 0.6667, 0.3333, 0.4117], ["N", 0.8333, 0.6667, 0.4117], ["N", 0.8333, 0.1667, 0.4117], ["Ga", 0.0, 0.5, 0.3706], ["Ga", 0.1667, 0.8333, 0.3706], ["Ga", 0.0, 0.0, 0.3706], ["Ga", 0.1667, 0.3333, 0.3706], ["Ga", 0.3333, 0.6667, 0.3706], ["Ga", 0.3333, 0.1667, 0.3706], ["Ga", 0.5, 0.5, 0.3706], ["Ga", 0.6667, 0.8333, 0.3706], ["Ga", 0.5, 0.0, 0.3706], ["Ga", 0.6667, 0.3333, 0.3706], ["Ga", 0.8333, 0.6667, 0.3706], ["Ga", 0.8333, 0.1667, 0.3706], ["N", 0.1667, 0.6667, 0.3572], ["N", 0.3333, 1.0, 0.3572], ["N", 0.1667, 0.1667, 0.3572], ["N", 0.3333, 0.5, 0.3572], ["N", 0.5, 0.8333, 0.3572], ["N", 0.5, 0.3333, 0.3572], ["N", 0.6667, 0.6667, 0.3572], ["N", 0.8333, 1.0, 0.3572], ["N", 0.6667, 0.1667, 0.3572], ["N", 0.8333, 0.5, 0.3572], ["N", 0.0, 0.8333, 0.3572], ["N", 1.0, 0.3333, 0.3572], ["H", 0.3333, 1.0, 0.3358], ["H", 0.1667, 0.1667, 0.3358], ["H", 0.3333, 0.5, 0.3358], ["H", 0.5, 0.8333, 0.3358], ["H", 0.6667, 0.6667, 0.3358], ["H", 0.6667, 0.1667, 0.3358], ["H", 0.8333, 0.5, 0.3358], ["H", 0.0, 0.8333, 0.3358], ["H", 1.0, 0.3333, 0.3358], ["Ga", 0.9991, 0.5074, 0.0003], ["Ga", 0.1651, 0.8352, 0.0003], ["Ga", 0.0007, 0.9976, 0.001], ["Ga", 0.1591, 0.3266, 0.0019], ["Ga", 0.3343, 0.6682, 0.9981], ["Ga", 0.333, 0.1731, 0.0014], ["Ga", 0.505, 0.5058, 0.0015], ["Ga", 0.6684, 0.836, 0.0013], ["Ga", 0.497, 0.0003, 0.0017], ["Ga", 0.6639, 0.3376, 0.9975], ["Ga", 0.8328, 0.671, 0.001], ["Ga", 0.8308, 0.1678, 0.0003], ["N", 0.1702, 0.6686, 0.0129], ["N", 0.3315, 0.0045, 0.0134], ["N", 0.1638, 0.1662, 0.0149], ["N", 0.3287, 0.4973, 0.0115], ["N", 0.4975, 0.8313, 0.014], ["N", 0.5036, 0.3379, 0.014], ["N", 0.6699, 0.6735, 0.0158], ["N", 0.8359, 0.0053, 0.0135], ["N", 0.666, 0.1713, 0.0125], ["N", 0.8292, 0.5008, 0.0132], ["N", 0.9996, 0.833, 0.0153], ["N", 0.9984, 0.3369, 0.0131], ["Ga", 0.1677, 0.6671, 0.054], ["Ga", 0.3325, 0.0003, 0.0545], ["Ga", 0.1662, 0.166, 0.0552], ["Ga", 0.3331, 0.5004, 0.0539], ["Ga", 0.4996, 0.8323, 0.0545], ["Ga", 0.5017, 0.3342, 0.0545], ["Ga", 0.668, 0.668, 0.0555], ["Ga", 0.8339, 0.0005, 0.0545], ["Ga", 0.6669, 0.1682, 0.054], ["Ga", 0.832, 0.4999, 0.0541], ["Ga", 0.9998, 0.833, 0.0551], ["Ga", 0.9997, 0.3339, 0.0545], ["N", 0.0, 0.5, 0.0679], ["N", 0.1667, 0.8333, 0.0679], ["N", 0.0, 0.0, 0.0679], ["N", 0.1667, 0.3333, 0.0679], ["N", 0.3333, 0.6667, 0.0679], ["N", 0.3333, 0.1667, 0.0679], ["N", 0.5, 0.5, 0.0679], ["N", 0.6667, 0.8333, 0.0679], ["N", 0.5, 0.0, 0.0679], ["N", 0.6667, 0.3333, 0.0679], ["N", 0.8333, 0.6667, 0.0679], ["N", 0.8333, 0.1667, 0.0679], ["Ga", 0.0, 0.5, 0.109], ["Ga", 0.1667, 0.8333, 0.109], ["Ga", 0.0, 0.0, 0.109], ["Ga", 0.1667, 0.3333, 0.109], ["Ga", 0.3333, 0.6667, 0.109], ["Ga", 0.3333, 0.1667, 0.109], ["Ga", 0.5, 0.5, 0.109], ["Ga", 0.6667, 0.8333, 0.109], ["Ga", 0.5, 0.0, 0.109], ["Ga", 0.6667, 0.3333, 0.109], ["Ga", 0.8333, 0.6667, 0.109], ["Ga", 0.8333, 0.1667, 0.109], ["N", 0.1667, 0.6667, 0.1224], ["N", 0.3333, 1.0, 0.1224], ["N", 0.1667, 0.1667, 0.1224], ["N", 0.3333, 0.5, 0.1224], ["N", 0.5, 0.8333, 0.1224], ["N", 0.5, 0.3333, 0.1224], ["N", 0.6667, 0.6667, 0.1224], ["N", 0.8333, 1.0, 0.1224], ["N", 0.6667, 0.1667, 0.1224], ["N", 0.8333, 0.5, 0.1224], ["N", 0.0, 0.8333, 0.1224], ["N", 1.0, 0.3333, 0.1224], ["Ga", 0.1667, 0.6667, 0.1634], ["Ga", 0.3333, 1.0, 0.1634], ["Ga", 0.1667, 0.1667, 0.1634], ["Ga", 0.3333, 0.5, 0.1634], ["Ga", 0.5, 0.8333, 0.1634], ["Ga", 0.5, 0.3333, 0.1634], ["Ga", 0.6667, 0.6667, 0.1634], ["Ga", 0.8333, 1.0, 0.1634], ["Ga", 0.6667, 0.1667, 0.1634], ["Ga", 0.8333, 0.5, 0.1634], ["Ga", 0.0, 0.8333, 0.1634], ["Ga", 1.0, 0.3333, 0.1634], ["N", 0.0, 0.5, 0.1769], ["N", 0.1667, 0.8333, 0.1769], ["N", 0.0, 0.0, 0.1769], ["N", 0.1667, 0.3333, 0.1769], ["N", 0.3333, 0.6667, 0.1769], ["N", 0.3333, 0.1667, 0.1769], ["N", 0.5, 0.5, 0.1769], ["N", 0.6667, 0.8333, 0.1769], ["N", 0.5, 0.0, 0.1769], ["N", 0.6667, 0.3333, 0.1769], ["N", 0.8333, 0.6667, 0.1769], ["N", 0.8333, 0.1667, 0.1769], ["Ga", 0.0, 0.5, 0.2179], ["Ga", 0.1667, 0.8333, 0.2179], ["Ga", 0.0, 0.0, 0.2179], ["Ga", 0.1667, 0.3333, 0.2179], ["Ga", 0.3333, 0.6667, 0.2179], ["Ga", 0.3333, 0.1667, 0.2179], ["Ga", 0.5, 0.5, 0.2179], ["Ga", 0.6667, 0.8333, 0.2179], ["Ga", 0.5, 0.0, 0.2179], ["Ga", 0.6667, 0.3333, 0.2179], ["Ga", 0.8333, 0.6667, 0.2179], ["Ga", 0.8333, 0.1667, 0.2179], ["N", 0.1667, 0.6667, 0.2313], ["N", 0.3333, 1.0, 0.2313], ["N", 0.1667, 0.1667, 0.2313], ["N", 0.3333, 0.5, 0.2313], ["N", 0.5, 0.8333, 0.2313], ["N", 0.5, 0.3333, 0.2313], ["N", 0.6667, 0.6667, 0.2313], ["N", 0.8333, 1.0, 0.2313], ["N", 0.6667, 0.1667, 0.2313], ["N", 0.8333, 0.5, 0.2313], ["N", 0.0, 0.8333, 0.2313], ["N", 1.0, 0.3333, 0.2313], ["H", 0.3333, 1.0, 0.2527], ["H", 0.1667, 0.1667, 0.2527], ["H", 0.3333, 0.5, 0.2527], ["H", 0.5, 0.8333, 0.2527], ["H", 0.6667, 0.6667, 0.2527], ["H", 0.6667, 0.1667, 0.2527], ["H", 0.8333, 0.5, 0.2527], ["H", 0.0, 0.8333, 0.2527], ["H", 1.0, 0.3333, 0.2527], ["Si", 0.2605, 0.2751, 0.9443], ["Si", 0.3561, 0.4595, 0.7888], ["O", 0.1016, 0.8592, 0.8547], ["O", 0.6243, 0.2199, 0.7313], ["O", 0.784, 0.4619, 0.8036], ["O", 0.0536, 0.1748, 0.7172], ["O", 0.1511, 0.3351, 0.8413], ["O", 0.5549, 0.2596, 0.835], ["O", 0.3584, 0.6831, 0.9577], ["O", 0.2075, 0.5926, 0.852], ["Si", 0.5445, 0.1043, 0.8332], ["Si", 0.9713, 0.2049, 0.939], ["O", 0.7331, 0.9274, 0.8783], ["Ti", 0.0086, 0.8443, 0.9444], ["O", 0.2687, 0.369, 0.7619], ["O", 0.4292, 0.8128, 0.7962], ["Ti", 0.536, 0.8724, 0.9441], ["O", 0.3322, 0.4384, 0.9375], ["O", 0.183, 0.5665, 0.6145], ["O", 0.5662, 0.9631, 0.911], ["O", 0.2571, 0.5255, 0.6616], ["Si", 0.2694, 0.8676, 0.7071], ["O", 0.3468, 0.303, 0.868], ["O", 0.935, 0.8869, 0.8196], ["O", 0.9382, 0.7916, 0.7628], ["O", 0.4428, 0.1697, 0.6636], ["O", 0.5041, 0.8049, 0.7408], ["Ti", 0.9082, 0.9123, 0.7833], ["O", 0.4918, 0.2663, 0.9109], ["O", 0.8381, 0.7002, 0.9627], ["O", 0.9984, 0.3414, 0.9219], ["Si", 0.4755, 0.5118, 0.6869], ["O", 0.9244, 0.6316, 0.6217], ["O", 0.3539, 0.9832, 0.774], ["O", 0.0442, 0.0838, 0.7728], ["O", 0.4946, 0.0496, 0.627], ["O", 0.6979, 0.8524, 0.6367], ["Si", 0.5905, 0.9325, 0.8788], ["O", 0.7809, 0.0922, 0.7149], ["O", 0.3862, 0.9753, 0.8275], ["O", 0.2776, 0.5888, 0.9039], ["O", 0.9739, 0.509, 0.9624], ["Ti", 0.6778, 0.6759, 0.9398], ["O", 0.847, 0.1476, 0.6255], ["O", 0.2281, 0.1903, 0.9155], ["O", 0.6046, 0.0591, 0.8594], ["O", 0.5637, 0.8365, 0.6871], ["Ti", 0.2338, 0.6679, 0.6465], ["O", 0.7738, 0.3831, 0.91], ["O", 0.6718, 0.3403, 0.9573], ["Si", 0.4444, 0.7369, 0.7108], ["O", 0.654, 0.5284, 0.9196], ["O", 0.9359, 0.4084, 0.6341], ["O", 0.271, 0.5281, 0.8028], ["Si", 0.3022, 0.6889, 0.8771], ["O", 0.0937, 0.8767, 0.9103], ["O", 0.4645, 0.7822, 0.8679], ["O", 0.3042, 0.74, 0.701], ["O", 0.5302, 0.7019, 0.922], ["Ti", 0.9803, 0.5787, 0.7971], ["Si", 0.1602, 0.4751, 0.8281], ["Si", 0.7774, 0.6064, 0.6887], ["O", 0.2436, 0.0907, 0.6229], ["O", 0.3467, 0.3654, 0.675], ["Si", 0.6427, 0.3087, 0.8043], ["O", 0.2331, 0.8315, 0.6249], ["O", 0.8148, 0.7432, 0.6695], ["O", 0.8934, 0.0022, 0.6766], ["Si", 0.9205, 0.131, 0.6971], ["O", 0.9214, 0.0792, 0.9181], ["O", 0.559, 0.5706, 0.9665], ["Ti", 0.4482, 0.1394, 0.7522], ["O", 0.3657, 0.3598, 0.8129], ["O", 0.1565, 0.7507, 0.8024], ["O", 0.346, 0.2392, 0.9659], ["O", 0.8487, 0.1951, 0.9608], ["O", 0.653, 0.161, 0.8058], ["O", 0.2251, 0.9134, 0.6788], ["O", 0.3044, 0.1576, 0.7389], ["Si", 0.3487, 0.206, 0.8932], ["Si", 0.2608, 0.2761, 0.8388], ["O", 0.9851, 0.9963, 0.8722], ["O", 0.1444, 0.814, 0.7298], ["Ti", 0.5445, 0.7759, 0.7763], ["Si", 0.928, 0.5426, 0.648], ["Si", 0.5803, 0.1935, 0.6471], ["O", 0.4321, 0.7759, 0.6384], ["O", 0.5313, 0.6171, 0.6598], ["Si", 0.3214, 0.8743, 0.7998], ["O", 0.1178, 0.3012, 0.6326], ["O", 0.0223, 0.9907, 0.9633], ["Si", 0.9597, 0.2779, 0.6431], ["O", 0.7313, 0.883, 0.7811], ["O", 0.368, 0.4143, 0.6206], ["Ti", 0.8687, 0.3706, 0.94], ["O", 0.0185, 0.4557, 0.8137], ["O", 0.677, 0.8645, 0.9628], ["O", 0.0727, 0.629, 0.665], ["O", 0.4224, 0.5811, 0.7105], ["Si", 0.9874, 0.711, 0.741], ["O", 0.3141, 0.0558, 0.8819], ["O", 0.876, 0.6538, 0.7158], ["O", 0.6145, 0.5162, 0.6985], ["Si", 0.5525, 0.7717, 0.6555], ["Si", 0.369, 0.5932, 0.9303], ["Ti", 0.6228, 0.1021, 0.7071], ["Si", 0.1888, 0.8945, 0.8839], ["Si", 0.6383, 0.3781, 0.9245], ["O", 0.9834, 0.5835, 0.7593], ["Si", 0.8669, 0.9499, 0.8961], ["O", 0.6714, 0.1717, 0.6713], ["O", 0.5036, 0.5946, 0.7801], ["O", 0.536, 0.2816, 0.7782], ["Ti", 0.168, 0.1971, 0.7466], ["O", 0.8337, 0.8196, 0.9163], ["O", 0.1118, 0.2524, 0.9595], ["Si", 0.8514, 0.8856, 0.6527], ["O", 0.9615, 0.2643, 0.6765], ["O", 0.9546, 0.926, 0.627], ["O", 0.1727, 0.1104, 0.8327], ["O", 0.659, 0.3247, 0.6266], ["Si", 0.0468, 0.9632, 0.8445], ["O", 0.2523, 0.7942, 0.8873], ["O", 0.8027, 0.4992, 0.67], ["O", 0.4221, 0.9933, 0.7182], ["Si", 0.2773, 0.4034, 0.648], ["O", 0.1325, 0.8162, 0.9632], ["O", 0.4917, 0.9786, 0.9641], ["Ti", 0.3057, 0.0072, 0.6456]]}, "structure_after_r2scan": {"lattice_angstrom": [[9.567, 5.524, 0.0], [-9.567, 5.524, 0.0], [0.0, 0.0, 47.675]], "sites_fractional": [["Ga", 0.0106, 0.5039, 0.587], ["Ga", 0.1723, 0.8329, 0.5882], ["Ga", 0.9994, 0.9914, 0.591], ["Ga", 0.1724, 0.3361, 0.5895], ["Ga", 0.3268, 0.6661, 0.588], ["Ga", 0.3236, 0.1599, 0.5882], ["Ga", 0.4835, 0.4875, 0.5891], ["Ga", 0.6693, 0.8311, 0.5891], ["Ga", 0.4992, 0.0018, 0.5889], ["Ga", 0.6664, 0.3293, 0.5883], ["Ga", 0.8433, 0.6586, 0.5899], ["Ga", 0.8339, 0.1612, 0.5875], ["N", 0.1682, 0.6732, 0.5716], ["N", 0.3356, 0.0008, 0.574], ["N", 0.1587, 0.1641, 0.5755], ["N", 0.3318, 0.5051, 0.5733], ["N", 0.5031, 0.8346, 0.5764], ["N", 0.4952, 0.3281, 0.5759], ["N", 0.6654, 0.6576, 0.5797], ["N", 0.8335, 0.9926, 0.5754], ["N", 0.6679, 0.1634, 0.575], ["N", 0.834, 0.4911, 0.5742], ["N", 0.0026, 0.8297, 0.5755], ["N", 0.0021, 0.3307, 0.5755], ["Ga", 0.1669, 0.668, 0.5325], ["Ga", 0.3334, 0.9996, 0.5338], ["Ga", 0.1648, 0.1663, 0.5345], ["Ga", 0.3325, 0.5008, 0.5334], ["Ga", 0.5002, 0.8339, 0.5346], ["Ga", 0.4991, 0.3321, 0.5345], ["Ga", 0.6667, 0.665, 0.5353], ["Ga", 0.8341, 0.999, 0.5344], ["Ga", 0.6666, 0.1662, 0.5342], ["Ga", 0.8336, 0.4987, 0.5339], ["Ga", 0.0012, 0.8332, 0.5346], ["Ga", 0.0009, 0.3334, 0.5344], ["N", 0.0, 0.5, 0.5206], ["N", 0.1667, 0.8333, 0.5206], ["N", 0.0, 0.0, 0.5206], ["N", 0.1667, 0.3333, 0.5206], ["N", 0.3333, 0.6667, 0.5206], ["N", 0.3333, 0.1667, 0.5206], ["N", 0.5, 0.5, 0.5206], ["N", 0.6667, 0.8333, 0.5206], ["N", 0.5, 0.0, 0.5206], ["N", 0.6667, 0.3333, 0.5206], ["N", 0.8333, 0.6667, 0.5206], ["N", 0.8333, 0.1667, 0.5206], ["Ga", 0.0, 0.5, 0.4796], ["Ga", 0.1667, 0.8333, 0.4796], ["Ga", 0.0, 0.0, 0.4796], ["Ga", 0.1667, 0.3333, 0.4796], ["Ga", 0.3333, 0.6667, 0.4796], ["Ga", 0.3333, 0.1667, 0.4796], ["Ga", 0.5, 0.5, 0.4796], ["Ga", 0.6667, 0.8333, 0.4796], ["Ga", 0.5, 0.0, 0.4796], ["Ga", 0.6667, 0.3333, 0.4796], ["Ga", 0.8333, 0.6667, 0.4796], ["Ga", 0.8333, 0.1667, 0.4796], ["N", 0.1667, 0.6667, 0.4661], ["N", 0.3333, 1.0, 0.4661], ["N", 0.1667, 0.1667, 0.4661], ["N", 0.3333, 0.5, 0.4661], ["N", 0.5, 0.8333, 0.4661], ["N", 0.5, 0.3333, 0.4661], ["N", 0.6667, 0.6667, 0.4661], ["N", 0.8333, 1.0, 0.4661], ["N", 0.6667, 0.1667, 0.4661], ["N", 0.8333, 0.5, 0.4661], ["N", 0.0, 0.8333, 0.4661], ["N", 1.0, 0.3333, 0.4661], ["Ga", 0.1667, 0.6667, 0.4251], ["Ga", 0.3333, 1.0, 0.4251], ["Ga", 0.1667, 0.1667, 0.4251], ["Ga", 0.3333, 0.5, 0.4251], ["Ga", 0.5, 0.8333, 0.4251], ["Ga", 0.5, 0.3333, 0.4251], ["Ga", 0.6667, 0.6667, 0.4251], ["Ga", 0.8333, 1.0, 0.4251], ["Ga", 0.6667, 0.1667, 0.4251], ["Ga", 0.8333, 0.5, 0.4251], ["Ga", 0.0, 0.8333, 0.4251], ["Ga", 1.0, 0.3333, 0.4251], ["N", 0.0, 0.5, 0.4117], ["N", 0.1667, 0.8333, 0.4117], ["N", 0.0, 0.0, 0.4117], ["N", 0.1667, 0.3333, 0.4117], ["N", 0.3333, 0.6667, 0.4117], ["N", 0.3333, 0.1667, 0.4117], ["N", 0.5, 0.5, 0.4117], ["N", 0.6667, 0.8333, 0.4117], ["N", 0.5, 0.0, 0.4117], ["N", 0.6667, 0.3333, 0.4117], ["N", 0.8333, 0.6667, 0.4117], ["N", 0.8333, 0.1667, 0.4117], ["Ga", 0.0, 0.5, 0.3706], ["Ga", 0.1667, 0.8333, 0.3706], ["Ga", 0.0, 0.0, 0.3706], ["Ga", 0.1667, 0.3333, 0.3706], ["Ga", 0.3333, 0.6667, 0.3706], ["Ga", 0.3333, 0.1667, 0.3706], ["Ga", 0.5, 0.5, 0.3706], ["Ga", 0.6667, 0.8333, 0.3706], ["Ga", 0.5, 0.0, 0.3706], ["Ga", 0.6667, 0.3333, 0.3706], ["Ga", 0.8333, 0.6667, 0.3706], ["Ga", 0.8333, 0.1667, 0.3706], ["N", 0.1667, 0.6667, 0.3572], ["N", 0.3333, 1.0, 0.3572], ["N", 0.1667, 0.1667, 0.3572], ["N", 0.3333, 0.5, 0.3572], ["N", 0.5, 0.8333, 0.3572], ["N", 0.5, 0.3333, 0.3572], ["N", 0.6667, 0.6667, 0.3572], ["N", 0.8333, 1.0, 0.3572], ["N", 0.6667, 0.1667, 0.3572], ["N", 0.8333, 0.5, 0.3572], ["N", 0.0, 0.8333, 0.3572], ["N", 1.0, 0.3333, 0.3572], ["H", 0.3333, 1.0, 0.3358], ["H", 0.1667, 0.1667, 0.3358], ["H", 0.3333, 0.5, 0.3358], ["H", 0.5, 0.8333, 0.3358], ["H", 0.6667, 0.6667, 0.3358], ["H", 0.6667, 0.1667, 0.3358], ["H", 0.8333, 0.5, 0.3358], ["H", 0.0, 0.8333, 0.3358], ["H", 1.0, 0.3333, 0.3358], ["Ga", 0.9999, 0.5074, 0.0001], ["Ga", 0.1649, 0.8348, 0.0], ["Ga", 0.0012, 0.998, 0.0007], ["Ga", 0.16, 0.3271, 0.0018], ["Ga", 0.3351, 0.669, 0.998], ["Ga", 0.3337, 0.174, 0.0008], ["Ga", 0.5056, 0.5065, 0.0013], ["Ga", 0.669, 0.8367, 0.0009], ["Ga", 0.4977, 0.001, 0.0012], ["Ga", 0.6649, 0.3381, 0.9973], ["Ga", 0.8332, 0.6714, 0.0006], ["Ga", 0.8314, 0.1686, 0.0001], ["N", 0.1708, 0.6691, 0.0128], ["N", 0.3319, 0.0049, 0.0129], ["N", 0.1646, 0.1667, 0.0146], ["N", 0.3294, 0.4982, 0.0115], ["N", 0.4985, 0.8322, 0.0138], ["N", 0.5041, 0.3383, 0.0137], ["N", 0.6707, 0.6743, 0.0155], ["N", 0.8364, 0.0058, 0.0133], ["N", 0.6666, 0.1719, 0.0124], ["N", 0.8302, 0.5015, 0.013], ["N", 0.9999, 0.8335, 0.0151], ["N", 0.999, 0.337, 0.0129], ["Ga", 0.1677, 0.6672, 0.054], ["Ga", 0.3326, 0.0004, 0.0542], ["Ga", 0.1663, 0.166, 0.0551], ["Ga", 0.3331, 0.5005, 0.0539], ["Ga", 0.4997, 0.8325, 0.0544], ["Ga", 0.5016, 0.3342, 0.0543], ["Ga", 0.6682, 0.6683, 0.0552], ["Ga", 0.834, 0.0006, 0.0543], ["Ga", 0.6668, 0.1682, 0.0539], ["Ga", 0.832, 0.5001, 0.054], ["Ga", 0.9997, 0.833, 0.0549], ["Ga", 0.9997, 0.334, 0.0544], ["N", 0.0, 0.5, 0.0679], ["N", 0.1667, 0.8333, 0.0679], ["N", 0.0, 0.0, 0.0679], ["N", 0.1667, 0.3333, 0.0679], ["N", 0.3333, 0.6667, 0.0679], ["N", 0.3333, 0.1667, 0.0679], ["N", 0.5, 0.5, 0.0679], ["N", 0.6667, 0.8333, 0.0679], ["N", 0.5, 0.0, 0.0679], ["N", 0.6667, 0.3333, 0.0679], ["N", 0.8333, 0.6667, 0.0679], ["N", 0.8333, 0.1667, 0.0679], ["Ga", 0.0, 0.5, 0.109], ["Ga", 0.1667, 0.8333, 0.109], ["Ga", 0.0, 0.0, 0.109], ["Ga", 0.1667, 0.3333, 0.109], ["Ga", 0.3333, 0.6667, 0.109], ["Ga", 0.3333, 0.1667, 0.109], ["Ga", 0.5, 0.5, 0.109], ["Ga", 0.6667, 0.8333, 0.109], ["Ga", 0.5, 0.0, 0.109], ["Ga", 0.6667, 0.3333, 0.109], ["Ga", 0.8333, 0.6667, 0.109], ["Ga", 0.8333, 0.1667, 0.109], ["N", 0.1667, 0.6667, 0.1224], ["N", 0.3333, 1.0, 0.1224], ["N", 0.1667, 0.1667, 0.1224], ["N", 0.3333, 0.5, 0.1224], ["N", 0.5, 0.8333, 0.1224], ["N", 0.5, 0.3333, 0.1224], ["N", 0.6667, 0.6667, 0.1224], ["N", 0.8333, 1.0, 0.1224], ["N", 0.6667, 0.1667, 0.1224], ["N", 0.8333, 0.5, 0.1224], ["N", 0.0, 0.8333, 0.1224], ["N", 1.0, 0.3333, 0.1224], ["Ga", 0.1667, 0.6667, 0.1634], ["Ga", 0.3333, 1.0, 0.1634], ["Ga", 0.1667, 0.1667, 0.1634], ["Ga", 0.3333, 0.5, 0.1634], ["Ga", 0.5, 0.8333, 0.1634], ["Ga", 0.5, 0.3333, 0.1634], ["Ga", 0.6667, 0.6667, 0.1634], ["Ga", 0.8333, 1.0, 0.1634], ["Ga", 0.6667, 0.1667, 0.1634], ["Ga", 0.8333, 0.5, 0.1634], ["Ga", 0.0, 0.8333, 0.1634], ["Ga", 1.0, 0.3333, 0.1634], ["N", 0.0, 0.5, 0.1769], ["N", 0.1667, 0.8333, 0.1769], ["N", 0.0, 0.0, 0.1769], ["N", 0.1667, 0.3333, 0.1769], ["N", 0.3333, 0.6667, 0.1769], ["N", 0.3333, 0.1667, 0.1769], ["N", 0.5, 0.5, 0.1769], ["N", 0.6667, 0.8333, 0.1769], ["N", 0.5, 0.0, 0.1769], ["N", 0.6667, 0.3333, 0.1769], ["N", 0.8333, 0.6667, 0.1769], ["N", 0.8333, 0.1667, 0.1769], ["Ga", 0.0, 0.5, 0.2179], ["Ga", 0.1667, 0.8333, 0.2179], ["Ga", 0.0, 0.0, 0.2179], ["Ga", 0.1667, 0.3333, 0.2179], ["Ga", 0.3333, 0.6667, 0.2179], ["Ga", 0.3333, 0.1667, 0.2179], ["Ga", 0.5, 0.5, 0.2179], ["Ga", 0.6667, 0.8333, 0.2179], ["Ga", 0.5, 0.0, 0.2179], ["Ga", 0.6667, 0.3333, 0.2179], ["Ga", 0.8333, 0.6667, 0.2179], ["Ga", 0.8333, 0.1667, 0.2179], ["N", 0.1667, 0.6667, 0.2313], ["N", 0.3333, 1.0, 0.2313], ["N", 0.1667, 0.1667, 0.2313], ["N", 0.3333, 0.5, 0.2313], ["N", 0.5, 0.8333, 0.2313], ["N", 0.5, 0.3333, 0.2313], ["N", 0.6667, 0.6667, 0.2313], ["N", 0.8333, 1.0, 0.2313], ["N", 0.6667, 0.1667, 0.2313], ["N", 0.8333, 0.5, 0.2313], ["N", 0.0, 0.8333, 0.2313], ["N", 1.0, 0.3333, 0.2313], ["H", 0.3333, 1.0, 0.2527], ["H", 0.1667, 0.1667, 0.2527], ["H", 0.3333, 0.5, 0.2527], ["H", 0.5, 0.8333, 0.2527], ["H", 0.6667, 0.6667, 0.2527], ["H", 0.6667, 0.1667, 0.2527], ["H", 0.8333, 0.5, 0.2527], ["H", 0.0, 0.8333, 0.2527], ["H", 1.0, 0.3333, 0.2527], ["Si", 0.259, 0.2758, 0.9436], ["Si", 0.3449, 0.4512, 0.7872], ["O", 0.1015, 0.8634, 0.8543], ["O", 0.6238, 0.2137, 0.7312], ["O", 0.7876, 0.4567, 0.8007], ["O", 0.0434, 0.1545, 0.7163], ["O", 0.1547, 0.3387, 0.8412], ["O", 0.5595, 0.2545, 0.8332], ["O", 0.3594, 0.6856, 0.9578], ["O", 0.2061, 0.5946, 0.8515], ["Si", 0.5501, 0.0999, 0.8311], ["Si", 0.9682, 0.2021, 0.9387], ["O", 0.7298, 0.9189, 0.8777], ["Ti", 0.0082, 0.8443, 0.9441], ["O", 0.2431, 0.3496, 0.7627], ["O", 0.4378, 0.8106, 0.7914], ["Ti", 0.5385, 0.8747, 0.9436], ["O", 0.3284, 0.4398, 0.9376], ["O", 0.1615, 0.5522, 0.6148], ["O", 0.5677, 0.9637, 0.9101], ["O", 0.2551, 0.5217, 0.661], ["Si", 0.2627, 0.862, 0.7064], ["O", 0.3522, 0.3041, 0.8667], ["O", 0.9282, 0.8869, 0.8204], ["O", 0.9387, 0.7487, 0.7684], ["O", 0.4369, 0.1622, 0.6632], ["O", 0.5113, 0.8068, 0.7355], ["Ti", 0.9065, 0.8858, 0.7831], ["O", 0.4938, 0.2665, 0.9105], ["O", 0.8369, 0.6997, 0.9623], ["O", 0.9959, 0.3378, 0.9211], ["Si", 0.4697, 0.5006, 0.6858], ["O", 0.907, 0.6206, 0.6229], ["O", 0.3559, 0.9804, 0.772], ["O", 0.0449, 0.0471, 0.7697], ["O", 0.4916, 0.0399, 0.6274], ["O", 0.6923, 0.8355, 0.6343], ["Si", 0.5905, 0.9302, 0.878], ["O", 0.7686, 0.0722, 0.7144], ["O", 0.3937, 0.968, 0.825], ["O", 0.2752, 0.591, 0.9039], ["O", 0.978, 0.5084, 0.9622], ["Ti", 0.6766, 0.6753, 0.9397], ["O", 0.8385, 0.1377, 0.6255], ["O", 0.2305, 0.1951, 0.9143], ["O", 0.6101, 0.0563, 0.8577], ["O", 0.5411, 0.8183, 0.6804], ["Ti", 0.2211, 0.6576, 0.6457], ["O", 0.7749, 0.3859, 0.9098], ["O", 0.6733, 0.3426, 0.9571], ["Si", 0.437, 0.7294, 0.7069], ["O", 0.653, 0.5286, 0.9192], ["O", 0.9195, 0.3938, 0.6358], ["O", 0.2718, 0.5288, 0.8025], ["Si", 0.2993, 0.6898, 0.8769], ["O", 0.0962, 0.8838, 0.9102], ["O", 0.4612, 0.7816, 0.8675], ["O", 0.2943, 0.7328, 0.6994], ["O", 0.5284, 0.7017, 0.9216], ["Ti", 0.984, 0.5747, 0.794], ["Si", 0.1607, 0.4769, 0.8278], ["Si", 0.7715, 0.5983, 0.6897], ["O", 0.2385, 0.0823, 0.6224], ["O", 0.3379, 0.3546, 0.6744], ["Si", 0.6464, 0.3045, 0.8025], ["O", 0.2341, 0.8239, 0.6248], ["O", 0.8081, 0.7331, 0.6699], ["O", 0.881, 0.99, 0.6753], ["Si", 0.9095, 0.1151, 0.6968], ["O", 0.9132, 0.075, 0.918], ["O", 0.5564, 0.5688, 0.9662], ["Ti", 0.4484, 0.1394, 0.7512], ["O", 0.3642, 0.3584, 0.8116], ["O", 0.1653, 0.7438, 0.7996], ["O", 0.3428, 0.2374, 0.9652], ["O", 0.8474, 0.195, 0.9605], ["O", 0.6572, 0.1571, 0.8035], ["O", 0.2148, 0.9063, 0.6783], ["O", 0.308, 0.1608, 0.7363], ["Si", 0.3516, 0.2083, 0.8925], ["Si", 0.2623, 0.2779, 0.8381], ["O", 0.9858, 0.001, 0.8723], ["O", 0.1386, 0.8071, 0.7294], ["Ti", 0.5448, 0.765, 0.771], ["Si", 0.9145, 0.5301, 0.6483], ["Si", 0.5753, 0.1857, 0.647], ["O", 0.4232, 0.7366, 0.6293], ["O", 0.5276, 0.5979, 0.6574], ["Si", 0.3284, 0.8693, 0.7971], ["O", 0.106, 0.2915, 0.6339], ["O", 0.0186, 0.9893, 0.9629], ["Si", 0.9475, 0.2665, 0.644], ["O", 0.7331, 0.8576, 0.7762], ["O", 0.3502, 0.4004, 0.6194], ["Ti", 0.8709, 0.3724, 0.9393], ["O", 0.0183, 0.4547, 0.8132], ["O", 0.6769, 0.8613, 0.9623], ["O", 0.0635, 0.62, 0.6641], ["O", 0.4158, 0.5743, 0.708], ["Si", 0.9866, 0.6913, 0.7412], ["O", 0.3167, 0.0579, 0.8812], ["O", 0.8691, 0.6484, 0.7172], ["O", 0.6077, 0.5085, 0.699], ["Si", 0.5397, 0.7465, 0.6503], ["Si", 0.3671, 0.595, 0.9303], ["Ti", 0.6173, 0.0943, 0.7069], ["Si", 0.189, 0.8979, 0.8835], ["Si", 0.639, 0.3794, 0.9244], ["O", 0.9941, 0.5615, 0.756], ["Si", 0.8647, 0.9475, 0.8957], ["O", 0.6669, 0.1664, 0.6713], ["O", 0.4881, 0.5798, 0.7745], ["O", 0.5358, 0.2786, 0.7772], ["Ti", 0.1613, 0.1814, 0.7453], ["O", 0.8328, 0.8168, 0.9157], ["O", 0.1097, 0.2507, 0.9588], ["Si", 0.8439, 0.8726, 0.652], ["O", 0.9505, 0.2516, 0.6774], ["O", 0.9507, 0.9157, 0.6268], ["O", 0.1699, 0.1121, 0.8319], ["O", 0.6496, 0.3178, 0.6266], ["Si", 0.0452, 0.9665, 0.8444], ["O", 0.2485, 0.7944, 0.887], ["O", 0.796, 0.4888, 0.6718], ["O", 0.4167, 0.9877, 0.7163], ["Si", 0.2666, 0.393, 0.6479], ["O", 0.1315, 0.8159, 0.9629], ["O", 0.497, 0.9823, 0.9636], ["Ti", 0.3011, 0.001, 0.6455]]}, "definitions": "The barrier for holes is the channel's valence edge less the insulator's, and that for electrons is the insulator's conduction edge less the channel's. By our own rule, the glass's valence edge passes over one filled level for every 20 anions, which in oxides usually puts it 0.2 to 0.7 eV under the highest, and with nitrogen can put it further. Its conduction edge passes over up to as many empty levels that are spread over fewer than ten atoms.", "run_times": ["r²SCAN and HSE06 on the channel's crystal (4 atoms): 11 s on 16 vCPUs (Intel Xeon).", "melt, quench and vibrations of the glass with PET-MAD, 6 runs (111 atoms): 951 to 2,157 s each on 4 vCPUs (AMD EPYC, Intel Xeon).", "r²SCAN relaxation of the glass in the DFT code, 6 runs (111 atoms): 108 to 285 s each on 16 vCPUs (AMD EPYC).", "levels of the glass in the DFT code, once with HSE06 and twice with dielectric-dependent PBE0, 6 runs (111 atoms): 272 to 908 s each on 16 vCPUs (AMD EPYC, Intel Xeon).", "melt and quench of the insulator on the channel with PET-MAD, 10 runs (297 atoms): 1,196 to 1,668 s each on 16 vCPUs (AMD EPYC).", "r²SCAN relaxation of the stack in the DFT code, 10 runs (387 atoms): 305 to 554 s each on 16 vCPUs (AMD EPYC)."]}